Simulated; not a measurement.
{"formula": "RbTl2TaBr8", "space_group": "P2/m", "property": "spin–orbit splittings at the band edges", "method": {"name": "r²SCAN with spin–orbit coupling", "program": "dft", "known_error": "In our tests on 11 semiconductors with no atom heavier than tellurium, r²SCAN's split-off energies were typically 5% under the measured ones (in Carrier and Wei, arXiv:cond-mat/0403409), while its gaps are usually too narrow, and its spin splittings have had only one test against measurement (Sakano et al., arXiv:1205.3005)."}, "notes": ["The bands, and so the gap, were made self-consistent with spin–orbit coupling, with no atom moved.", "The crystal has an inversion, which with time reversal keeps every level twofold, so no band's spins are split.", "Coordinates of k are in the reciprocal axes of the conventional cell.", "The remaining notes are on the crystal's structure and ground state.", "The gap of a halide in r²SCAN+rVV10 is typically 25 to 35% too narrow, by our tests."], "caution": "The crystal's structure or ground state is in some doubt; see the notes after the results.", "structure": {"cell": {"a": 6.195, "b": 9.787, "c": 7.654, "beta": 114.67}, "sites": [["Rb", "1a", 0, 0, 0], ["Tl", "2k", 0, 0.2293, 0.5], ["Ta", "1b", 0, 0.5, 0], ["Br", "2m", 0.3303, 0, 0.723], ["Br", "2n", 0.2244, 0.5, 0.7952], ["Br", "4o", 0.2715, 0.3162, 0.2135]], "relaxed_in": "r²SCAN+rVV10", "starting_structure": "a calculated one from the Alexandria database"}, "values": {"r²SCAN_gap_without_the_coupling_eV": 1.25, "r²SCAN_gap_with_the_coupling_eV": 1.21, "valence_top_at": "Γ", "conduction_bottom_at": "zone-boundary point k = (0.5, 0.5, 0)", "valence_spin_splitting_meV": 0, "valence_spin_splitting_coefficient_α_eV_Å": 0, "conduction_spin_splitting_meV": 0, "conduction_spin_splitting_coefficient_α_eV_Å": 0}, "ground_state": {"method": "r²SCAN+rVV10", "program": "dft", "energy_above_hull_meV_per_atom": 75, "magnetic_order": "none"}, "notes_on_the_results": {"notes": ["Without the coupling, neither edge is a threefold level that lies clear of the other bands, so no split-off energy is given.", "The remaining notes are on the crystal's structure and ground state.", "The crystal's strongest bonds, judged by their lengths, formed layers before its relaxation, and now form a three-dimensional network."]}, "run_times": {"this_property": ["r²SCAN single point, 2 runs (12 atoms): 11 s (24 k-points) and 36 s (108 k-points) on 4 vCPUs (Intel Xeon).", "r²SCAN single point with band energies (12 atoms, 24 k-points, bands at 86 k-points): 10 s on 16 vCPUs (Intel Xeon).", "r²SCAN single point with band energies (12 atoms, 24 k-points, bands at 29 k-points): 28 s on 4 vCPUs (Intel Xeon).", "r²SCAN+SOC single point with band energies (12 atoms, 24 k-points, with a search for the band edges over many further k-points): 22 s on 16 vCPUs (Intel Xeon).", "Together these used 14 vCPU-minutes."]}}